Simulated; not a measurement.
{"formula": "Li2BeF4", "space_group": "R-3", "property": "relaxed structure and ground state", "method": {"name": "r²SCANh", "program": "dft", "in_general": "The crystal is relaxed with density functional theory in a plane-wave PAW code, using r²SCANh, a hybrid of r²SCAN with a tenth of exact exchange, with spin. DFT starts from a learned potential's guess (PET-MAD or PET-OMat) where that lies near the starting structure, and from the starting structure too where the guess goes far. A few collinear magnetic orders are tried wherever a moment survives, and the relaxation keeps the starting symmetry unless such an order lowers it. All this is at 0 K, for perfectly ordered crystals, without zero-point energy, spin–orbit coupling, a Hubbard U or long-range dispersion forces. Here r²SCAN relaxes each crystal first and searches its magnetic orders. r²SCANh then relaxes it again on a coarser k-mesh, and its energy is corrected to the usual mesh by the change that r²SCAN shows between the two. That leaves an error of about 2 meV per atom in an insulator, and up to 20 in a metal. Where both functionals give a crystal no moments and a gap of over 0.15 eV, and r²SCAN shows that the coarser mesh displaces its structure, that is corrected in the same way."}, "values": {"volume_Å3_per_atom": 10.64, "density_g_per_cm3": 2.21, "formation_energy_eV_per_atom": -3.367, "band_gap_eV": 9.68, "least_direct_gap_eV": 9.68, "magnetic_order": "none"}, "structure": {"cell": {"a": 13.232, "c": 8.839}, "sites": [["Li", "18f", 0.0165, 0.2077, 0.0851], ["Li", "18f", 0.0207, 0.2147, 0.4183], ["Be", "18f", 0.0155, 0.212, 0.7504], ["F", "18f", 0.0055, 0.3235, 0.7511], ["F", "18f", 0.076, 0.2045, 0.8962], ["F", "18f", 0.0824, 0.2098, 0.6068], ["F", "18f", 0.1053, 0.2157, 0.252]], "relaxed_in": "r²SCANh", "starting_structure": "a measured one from the Crystallography Open Database", "before_relaxation": {"space_group": "R-3", "cell": {"a": 13.29, "c": 8.91}, "sites": [["Li", "18f", 0.0163, 0.2073, 0.0849], ["Li", "18f", 0.0215, 0.2154, 0.4184], ["Be", "18f", 0.0155, 0.2117, 0.7507], ["F", "18f", 0.0059, 0.3232, 0.7514], ["F", "18f", 0.075, 0.2035, 0.8959], ["F", "18f", 0.0818, 0.2092, 0.6077], ["F", "18f", 0.1058, 0.2163, 0.2519]]}}, "measured": ["Measured at an unlisted temperature: a = 13.290 Å and c = 8.910 Å (Burns and Gordon, Acta Crystallographica 20, 135, 1966; COD 2310361). The relaxed volume is 1.7% smaller. In the measured cell, the relaxed fractional coordinates put every atom within 0.02 Å of its measured place."], "notes_on_the_results": {"notes": ["Relaxed Li₂BeF₄: space group R-3, 42 atoms in the primitive cell, 10.64 Å³ per atom, 2.21 g/cm³", "Neighbours: Li1 and Li2 have 4 F at 1.84 to 1.88 Å [LiF₄ tetrahedron, angles 104 to 117°]. Be has 4 F (3 at 1.55 and 1 at 1.56 Å) [BeF₄ tetrahedron]. F1, F2, F3 and F4 have 1 Be at 1.55 to 1.56 Å and 2 Li at 1.84 to 1.88 Å. The shortest Li–Be distance is 2.94 Å, Li–Li 2.95 Å and Be–Be 3.95 Å.", "Formation energy: −3.367 eV per atom, from bcc Li (space group Im-3m), hcp Be (space group P6_3/mmc) and F₂ molecules.", "Magnetism: no moments.", "r²SCAN had relaxed the crystal to 10.70 Å³ per atom.", "Band gap (r²SCANh): 9.68 eV, direct, at Γ. The valence bands are as high at a point near k = (0.07, 0, 0.27), to within 0.01 eV. On this structure r²SCAN's gap is 8.62 eV, and direct. Here k is in the reciprocal axes of the conventional cell."]}, "run_times": {"this_calculation": ["The learned potential PET-MAD, first guess at the structure, which DFT may not use (42 atoms): 11 s on 4 vCPUs (AMD EPYC).", "r²SCAN single point, 3 runs (42 atoms): from 6 s to 9 s (both of those: 5×5×5 k-mesh) on 16 vCPUs (AMD EPYC), summing to 23 s.", "r²SCAN single point (42 atoms, 2×2×2 k-mesh): 6 s on 4 vCPUs (AMD EPYC).", "r²SCAN relaxation (42 atoms, 3×3×3 k-mesh, 5 steps): 8 s on 16 vCPUs (AMD EPYC).", "r²SCANh relaxation (42 atoms, 2×2×2 k-mesh, 4 steps): 16 s on 16 vCPUs (AMD EPYC).", "r²SCAN single point with band energies, 2 runs (42 atoms, 3×3×3 k-mesh): 6 s (bands at 22 k-points) and 14 s (bands at 47 k-points) on 16 vCPUs.", "r²SCANh single point with band energies (42 atoms, 3×3×3 k-mesh, bands at 1 k-point): 86 s on 16 vCPUs (Intel Xeon).", "Together these used 42 vCPU-minutes."]}}